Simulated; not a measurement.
{"formula": "Ca2MnFeO5", "space_group": "Pnma", "property": "band gap", "method": {"name": "HSE06, without phonons or spin–orbit coupling", "program": "dft", "known_error": "In our tests on 44 magnetic insulators of 3d metals, HSE06 missed the measured gap, mostly an edge of absorption, by 0.7 eV on average, and was usually too wide."}, "notes": ["Excitations within a partly filled d shell can absorb light far below this gap.", "Coordinates of k are in the reciprocal axes of the conventional cell.", "The remaining notes are on the crystal's structure and ground state.", "r²SCAN+U can choose the wrong magnetic order, or give one to a crystal that really has none."], "values": {"band_gap_eV": 2.79, "gap_type": "indirect", "valence_top_at": "zone-boundary point k = (0.5, 0, 0)", "conduction_bottom_at": "Γ", "least_direct_gap_eV": 2.94, "least_direct_gap_at": "Γ", "sizes_of_the_largest_moments_within_atomic_spheres_μB": {"Fe": 3.72, "Mn": 3.23, "O": 0.14}}, "structure": {"cell": {"a": 5.283, "b": 15.433, "c": 5.426}, "sites": [["Ca", "8d", 0.0228, 0.1109, 0.4804], ["Mn", "4a", 0, 0, 0], ["Fe", "4c", 0.0534, 0.25, 0.9404], ["O", "4c", 0.4121, 0.25, 0.8854], ["O", "8d", 0.0288, 0.6425, 0.9319], ["O", "8d", 0.226, 0.5142, 0.2749]], "relaxed_in": "r²SCAN+U (U = 1.7 eV on Mn and 2.5 eV on Fe)", "starting_structure": "a calculated one from the Materials Project"}, "ground_state": {"method": "r²SCAN+U", "program": "dft", "energy_above_hull_meV_per_atom": 6, "band_gap_eV": 1.36, "magnetic_order": "antiferromagnetic"}, "run_times": {"this_property": ["HSE06 single point with band energies (36 atoms, 18 k-points, bands at 7 k-points, spin-polarised): 2.1 min on 16 vCPUs (AMD EPYC)."]}}